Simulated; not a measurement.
{"formula": "BaSr3Pd2O4F4", "space_group": "P4mm", "property": "a calculation that gave no result", "of": {"calculation": "magnetocrystalline anisotropy", "settings": {"functional": "r2SCAN", "self-consistent": false}}, "method": {"name": "magnetocrystalline anisotropy, for the crystal as relaxed in r²SCAN", "program": "dft"}, "notes": ["The remaining notes are on the crystal's structure and ground state.", "Without a U, r²SCAN can turn an insulating oxide or halide with moments into a metal.", "r²SCAN can give a metal moments that are too large, or that the real one lacks, and can choose the wrong order."], "caution": "The crystal's structure or ground state is in some doubt; see the notes after the results.", "structure": {"cell": {"a": 4.071, "c": 13.107}, "sites": [["Ba", "1a", 0, 0, 0], ["Sr", "1a", 0, 0, 0.2789], ["Sr", "1b", 0.5, 0.5, 0.4983], ["Sr", "1b", 0.5, 0.5, 0.7647], ["Pd", "1a", 0, 0, 0.6264], ["Pd", "1b", 0.5, 0.5, 0.1349], ["O", "2c", 0.5, 0, 0.1524], ["O", "2c", 0.5, 0, 0.6334], ["F", "2c", 0.5, 0, 0.3903], ["F", "2c", 0.5, 0, 0.8739]], "relaxed_in": "r²SCAN", "starting_structure": "a calculated one from the Alexandria database"}, "ground_state": {"method": "r²SCAN", "program": "dft", "energy_above_hull_meV_per_atom": 63, "magnetic_order": "ferromagnetic", "kind_of_order_is_decided_in_this_method": false}, "notes_on_the_results": {"notes": ["The anisotropy is not settled, since in r²SCAN the moments shrink to 0.07 μB or less, from 0.08 in the ground state.", "The remaining notes are on the crystal's structure and ground state.", "The magnetic order is undecided, since the lowest states are too close to rank with confidence."]}, "run_times": {"this_calculation": ["r²SCAN single point with force-theorem magnetic anisotropy (14 atoms, 243 k-points, spin-polarised): 56 s on 16 vCPUs (AMD EPYC)."]}}